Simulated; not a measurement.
{"formula": "YScS3", "space_group": "Pnma", "property": "refractive index and optical absorption", "method": {"name": "r²SCAN by independent particles, moved to HSE06's gap, without excitons, local fields, phonons or spin–orbit coupling", "program": "dft", "known_error": "In our tests on 54 crystals with direct gaps over 1.2 eV, it missed the refractive index measured below the gap by 3% on average, while Abbe numbers were about a quarter too high, and absorption near the edge was often only half the measured."}, "notes": ["The onsets share the error of HSE06's gap. In our tests on 150 semiconductors to which it gave 1 to 4 eV, HSE06 missed the measured gap by 0.3 eV on average, and was up to about 1 eV too narrow in ionic ones.", "The remaining notes are on the crystal's structure and ground state.", "The gap in r²SCAN is typically 20 to 30% too narrow, by our tests."], "values": {"refractive_index_at_long_wavelengths": 2.59, "electronic_permittivity": 6.71, "refractive_index_at_589_nm": 2.78, "refractive_index_at_589_nm_by_polarisation": {"along a": 2.83, "along b": 2.75, "along c": 2.76}, "birefringence_at_long_wavelengths": 0.062, "birefringence_at_589_nm": 0.08, "abbe_number": 10, "onset_of_direct_absorption_at_1_per_μm_eV": 3.08, "onset_above_band_gap_eV": 0.32, "onset_of_direct_absorption_at_10_per_μm_eV": 3.34, "direct_absorption_at_589_nm_per_μm": 0, "efficiency_of_an_ideal_solar_cell_0.5_μm_thick_by_direct_absorption_percent": 3.6}, "structure": {"cell": {"a": 7.006, "b": 9.522, "c": 6.385}, "sites": [["Y", "4c", 0.0998, 0.25, 0.4601], ["Sc", "4a", 0, 0, 0], ["S", "4c", 0.4518, 0.25, 0.6435], ["S", "8d", 0.1849, 0.5708, 0.6768]], "relaxed_in": "r²SCAN", "starting_structure": "a calculated one from the Materials Project"}, "ground_state": {"method": "r²SCAN", "program": "dft", "energy_above_hull_meV_per_atom": 11, "magnetic_order": "none"}, "notes_on_the_results": {"notes": ["Every transition is moved up by 0.70 eV, which makes the least direct gap 2.95 eV, as in HSE06. The band gap in HSE06 is 2.76 eV, and without phonons nothing is absorbed between the two.", "The transition across r²SCAN's least direct gap, at Γ, is weak: its Kane energy 2|p|²/m is 0.31 eV, as a mean over polarisations (0.69 along a, 0.24 along b and 0.00 along c). That is summed over the 2 transitions within about 0.03 eV of the lowest. The first transition at that point whose mean Kane energy is 1 eV or more lies 0.20 eV higher.", "Some polarisation reaches 1 per μm at 3.05 eV, and at 3.14 eV all of them do, a spread of 0.09 eV. By axis, it is first reached at 3.08 eV along a, 3.14 eV along b and 3.05 eV along c.", "Up to 10 eV, the mean ε₂, smoothed, has a peak of 9.8 at 4.5 eV.", "Sunlight (AM1.5G) offers 3.4 mA/cm² above the band gap of 2.76 eV, of which a film 500 nm thick on a mirror, with no reflection at its front, absorbs 1.6 by direct transitions. With only the radiative loss of a perfect absorber with that gap, a film's efficiency would be 3.6%."]}, "run_times": {"this_property": ["HSE06 single point with band energies (20 atoms, 24 k-points, bands at 4 k-points): 46 s on 16 vCPUs (Intel Xeon).", "r²SCAN single point with independent-particle optics, 2 runs (20 atoms, 36 k-points): 21 s (1 k-point for the optics, 73 empty bands) and 7.1 min (121 empty bands) on 4 vCPUs (AMD EPYC).", "Together these used 42 vCPU-minutes."]}}